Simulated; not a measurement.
{"material": "amorphous Zr₅₁Si₄₉ oxynitride with 33% N", "nominal_atomic_percent": {"N": 20.85, "O": 42.34, "Si": 18.04, "Zr": 18.77}, "how_its_cells_were_made": "The learned potential PET-MAD-S 1.6 cooled 6 melts of about 98 atoms (starting temperature 3800 to 4400 K) at 84 to 97 K/ps, with its pressure corrected to DFT's, to 45% of their starting temperature, and then to 300 K in a few ps. VASP, in r²SCAN+rVV10 without spin, then relaxed each glass's atoms and volume at 0 K. Springs kept the hot anions from pairing. So fast a quench leaves more disorder than a real glass has, and the composition may really crystallise or unmix.", "cell": "Number 4 of 6. One cell's values scatter about the glass's.", "atoms_in_the_cell": {"N": 20, "O": 40, "Si": 17, "Zr": 18}, "structure": {"method": "A learned potential's quench, last relaxed in r²SCAN+rVV10 by our DFT code.", "cubic_cell_side_angstrom": 10.515, "positions_angstrom": {"N": [[4.5, 2.48, 8.93], [6.97, 5.58, 5.88], [7.67, 0.62, 10.21], [0.91, 2.32, 1.04], [8.66, 2.98, 1.1], [5.13, 1.32, 3.36], [9.75, 5.24, 6.66], [8.45, 7.82, 6.86], [9.77, 1.99, 9.25], [5.03, 2.48, 6.24], [9.38, 7.15, 0.66], [2.07, 7.94, 3.38], [10.13, 2.06, 6.5], [4.34, 4.83, 5.53], [2.85, 2.95, 4.13], [7.16, 3.14, 9.1], [5.37, 10.12, 8.96], [1.78, 0.42, 2.48], [9.81, 1.28, 3.49], [5.25, 4.07, 3.11]], "O": [[0.61, 6.1, 2.2], [2.1, 6.9, 10.5], [0.9, 7.46, 6.14], [7.72, 2.71, 3.88], [4.62, 7.13, 0.51], [10.25, 4.51, 10.22], [9.0, 6.76, 4.44], [2.59, 1.09, 10.16], [1.91, 5.3, 7.34], [3.77, 2.84, 1.21], [6.19, 2.19, 1.14], [2.49, 3.9, 9.55], [2.09, 9.4, 0.47], [10.11, 8.8, 2.69], [3.15, 5.54, 3.0], [4.31, 0.04, 6.7], [7.43, 9.55, 2.12], [2.25, 2.31, 7.05], [7.14, 8.93, 4.56], [1.29, 5.42, 4.71], [1.66, 0.76, 5.18], [5.15, 5.14, 8.26], [9.88, 9.88, 5.46], [7.61, 2.65, 6.49], [7.65, 5.7, 8.95], [9.98, 3.88, 3.0], [5.89, 8.42, 6.83], [5.19, 9.86, 0.91], [4.96, 7.76, 3.08], [0.09, 7.24, 8.71], [1.11, 10.44, 7.59], [7.07, 8.44, 10.09], [5.95, 4.85, 0.31], [9.24, 9.58, 8.76], [7.4, 0.01, 6.59], [3.9, 9.73, 4.19], [3.79, 7.44, 5.47], [3.75, 8.16, 8.2], [7.43, 6.17, 2.27], [10.46, 10.43, 0.33]], "Si": [[7.34, 8.95, 6.19], [0.8, 5.84, 6.21], [3.75, 4.33, 4.01], [3.32, 2.56, 10.16], [4.73, 9.33, 7.62], [1.1, 1.26, 6.68], [3.65, 8.13, 4.05], [8.54, 6.3, 5.95], [1.71, 6.28, 3.4], [1.47, 0.6, 0.78], [6.44, 9.92, 10.27], [9.33, 0.37, 9.72], [6.39, 4.69, 9.28], [10.18, 2.87, 0.12], [5.05, 2.58, 2.22], [7.38, 2.3, 0.09], [8.94, 2.59, 2.82]], "Zr": [[8.76, 1.16, 5.34], [3.79, 1.23, 5.0], [1.17, 2.33, 3.1], [8.31, 7.99, 2.96], [6.31, 3.74, 5.12], [0.69, 8.01, 1.11], [10.49, 8.84, 7.2], [5.66, 9.89, 2.92], [8.54, 7.47, 9.24], [3.6, 3.67, 7.44], [0.86, 9.82, 3.87], [5.89, 1.52, 7.84], [5.41, 5.96, 1.88], [3.78, 8.64, 10.22], [5.14, 6.37, 6.55], [9.03, 3.38, 7.69], [9.25, 5.31, 1.56], [1.31, 5.62, 9.31]]}}, "density": {"method": "The volume that VASP's r²SCAN+rVV10 gave after the learned potential's quench.", "known_error": "It was 4% from the measured density (root mean square) in 45 oxide glasses and dense films.", "g_per_cm3": 4.34}, "thermal_conductivity": {"method": "Calculated by the harmonic theory of Allen and Feldman, in r²SCAN+rVV10 without spin, by our plane-wave PAW DFT code. That relaxed the cell's atoms again at its volume, to 0.003 eV/Å, and found its force constants by perturbation theory, at 500 eV and Γ. They were interpolated to 4×4×4 wavevectors, with the long-ranged forces of the Born charges. A mode's diffusivity sums its couplings to the others by the heat flux, and we gave that sum's delta function a Gaussian's standard deviation of 1.4 meV, which is four spacings of the lower half of the modes. The modes have Bose–Einstein statistics, and the structure is frozen at every temperature. Anharmonicity, the long free paths of sound waves, any electrons' heat and a film's interfaces are left out.", "known_error": "It usually reads low, and it failed its check on films. For about 55 bulk oxide glasses at room temperature, it gave a median 0.8 of the measured value, and 0.65 to 1.1 for eight in ten. About a quarter of those were measured as diffusivities, which we multiplied by our own heat capacities. For 19 oxide and nitride films the median was 0.8 too, but that range was 0.5 to 1.6, and it predicted the changes between one laboratory's films no better than assuming none. In–Zn and In–Ga–Zn oxides read 0.45 to 0.75, and no oxide of Hf or Zr could be checked. Other temperatures are nearly unchecked, and the cold values can be much lower still, as Si₃N₄'s was at 100 K.", "at_300_k_w_per_m_k": 0.869, "along_x_y_and_z_at_300_k_w_per_m_k": [0.878, 0.885, 0.845], "by_temperature_w_per_m_k": {"100 K": 0.415, "150 K": 0.586, "200 K": 0.71, "250 K": 0.801, "300 K": 0.869, "400 K": 0.96, "500 K": 1.01, "600 K": 1.05}}, "dielectric_response": {"method": "Perturbation theory in r²SCAN+rVV10 by our DFT code, on a shifted 2×2×2 mesh, with the ions' part from the harmonic modes at Γ. One soft mode can dominate that part in a cell.", "known_error": "These weren't themselves checked against measurements. In 356 oxide cells both constants were a median 2% above those of a method in VASP, whose static constant erred by about 25% against measured oxides. That one was 1.6 to 1.8 times too high for five of nine films with much La or Zr, and only 0.4 to 0.6 of the four highest measured constants, those of Nb₂O₅, SrTa₂O₆, LaLuO₃ and a bismuth borate.", "electronic_dielectric_constant": 4.43, "static_dielectric_constant": 16.4, "mean_born_charges_e": {"N": -2.73, "O": -2.33, "Si": 3.61, "Zr": 4.79}}, "run_times": ["r²SCAN+rVV10 relaxation, perturbation theory with a field and Allen–Feldman sums in our DFT code (95 atoms): 497 s on 16 vCPUs (AMD EPYC)."]}